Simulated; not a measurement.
{"series": "A molecule breaks one of a surface atom's bonds (the proton's relay: none; the surface: Si(100)-(2×1), with one F on each dimer atom; the site: 1; the bond: to *Ge (a back bond); the atom's end groups: F₃; the atom's bonds to the solid: 1; the earlier steps: 2 × F₂; the atom's replaced neighbours: 2 Ge)", "what_changes": "the etchant", "about": "These values are gathered from the members' own records, and the series may have further members that aren't given here. A pair of members is compared in the methods that have both. The methods disagree on it if two put it in opposite orders, each by more than any stated margin, and it's otherwise too close to tell if one is within that margin. Signs are counted likewise. A percentage is null where the mean size is within the margin. Agreement between methods doesn't show that they're right.", "quantities": [{"quantity": "the reaction energy, in eV", "methods_and_checks": [{"for": ["F₂"], "about": "Plane-wave PAW DFT on slabs in the DFT code, with no zero-point terms. A learned potential proposed the structures, r²SCAN+rVV10 converged them, and any other method is a single point on those. Where 17 saddles from the same search were set against experiments, mostly for small molecules on silicon and metals, r²SCAN+rVV10's energy from the gas was off by 0.38 eV on average (70% of their mean size), and too low in 16. Against seven measured activation energies of eliminations from silanes, halodisilanes and germanes in the gas, r²SCAN+rVV10 with zero-point terms was off by 0.18 eV on average (8%), and missed our mark on the changes between like reactions (0.28 eV off, or about 100% of their mean size). On those molecules ωB97M-V (7%) and CCSD(T) (5%) met our marks. The highest step of one atom's removal didn't predict the measured activation energies of eight whole etches of Si and SiO₂, and missed our mark. Three of those, all by halogens or their atoms, had a stage for which no path to a stable product was found, and the other five were off by 0.8 eV on average (about 80%). RPBE has no dispersion term, so can put a state that dispersion binds, as it does a large adsorbed molecule, far too high. The methods' agreement is therefore also counted without it."}, {"for": ["HF"], "about": "Plane-wave PAW DFT on slabs in the DFT code, with no zero-point terms. A learned potential proposed the structures, r²SCAN+rVV10 converged them, and any other method is a single point on those. Where 17 saddles from the same search were set against experiments, mostly for small molecules on silicon and metals, r²SCAN+rVV10's energy from the gas was off by 0.38 eV on average (70% of their mean size), and too low in 16. Against seven measured activation energies of eliminations from silanes, halodisilanes and germanes in the gas, r²SCAN+rVV10 with zero-point terms was off by 0.18 eV on average (8%), and missed our mark on the changes between like reactions (0.28 eV off, or about 100% of their mean size). On those molecules ωB97M-V (7%) and CCSD(T) (5%) met our marks. The highest step of one atom's removal didn't predict the measured activation energies of eight whole etches of Si and SiO₂, and missed our mark. Three of those, all by halogens or their atoms, had a stage for which no path to a stable product was found, and the other five were off by 0.8 eV on average (about 80%). RPBE has no dispersion term, so can put a state that dispersion binds, as it does a large adsorbed molecule, far too high. The methods' agreement is therefore also counted without it. A value “on a cluster” is a hybrid's on the slab, corrected to the named method on a cluster that is cut from it, and so isn't independent of that hybrid's."}], "members": [{"member": "F₂", "note": "Its own record lists a doubt. A search for the etchant's first reaction there has a record of its own. Earlier steps left its group in a pit, and the value includes the relief of any strain there.", "r²SCAN+rVV10": -6.81, "HSE06-D3(BJ)": -6.66, "rev-vdW-DF2": -6.59, "RPBE": -7.04, "ωB97M-V": -6.78}, {"member": "HF", "note": "Its own record lists a doubt. Earlier steps left its group in a pit, and the value includes the relief of any strain there.", "r²SCAN+rVV10": -1.21, "HSE06-D3(BJ)": -1.15, "rev-vdW-DF2": -1.18, "RPBE": -1.86, "ωB97M-V on a cluster": -1.21}], "agreement": {"margin": 0.03, "all methods but RPBE and ωB97M-V on a cluster": {"on_each_member's_sign": {"agree": 2, "disagree": 0}, "on_each_pair's_order": {"agree": 1, "disagree": 0}}, "all methods": {"on_each_member's_sign": {"agree": 2, "disagree": 0}, "on_each_pair's_order": {"agree": 1, "disagree": 0}}, "HSE06-D3(BJ) against r²SCAN+rVV10": {"on_each_member's_sign": {"agree": 2, "disagree": 0}, "on_each_pair's_order": {"agree": 1, "disagree": 0}, "mean_difference": 0.105, "mean_absolute_difference_as_percent_of_the_mean_size": 2.6, "mean_absolute_difference_in_changes_between_members_as_percent_of_their_mean_size": 1.6}, "rev-vdW-DF2 against r²SCAN+rVV10": {"on_each_member's_sign": {"agree": 2, "disagree": 0}, "on_each_pair's_order": {"agree": 1, "disagree": 0}, "mean_difference": 0.125, "mean_absolute_difference_as_percent_of_the_mean_size": 3.1, "mean_absolute_difference_in_changes_between_members_as_percent_of_their_mean_size": 3.4}, "RPBE against r²SCAN+rVV10": {"on_each_member's_sign": {"agree": 2, "disagree": 0}, "on_each_pair's_order": {"agree": 1, "disagree": 0}, "mean_difference": -0.44, "mean_absolute_difference_as_percent_of_the_mean_size": 11.0, "mean_absolute_difference_in_changes_between_members_as_percent_of_their_mean_size": 7.5}}}]}